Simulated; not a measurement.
{"material": "amorphous La₀.₇Nd₀.₃O₁.₅ on GaN", "family": "amorphous insulators on GaN and silicon carbide", "design": {"channel": "GaN", "host": "La", "guest": "Nd", "share": 0.3, "nitrogen": 0}, "what": "one periodic stack of amorphous La₀.₇Nd₀.₃O₁.₅ and GaN(0001), with two interfaces", "formula": "Ga120La28Nd12H18N120O69", "method": "Quenched from the melt with the learned potential PET-MAD, and partly relaxed in r²SCAN (our DFT code) with the channel's inner planes held. The barriers use this stack's line-up, HSE06 edges for the channel, and dielectric-dependent PBE0 edges for the vibrating glass. The channel is two mirrored halves, whose backs are capped with hydrogen and face each other across a gap.", "check_against_measurements": {"summary": "Barriers for holes were compared with 18 photoemission values from three groups, mostly of simple oxides on GaN. A change of insulator within one group's values was 0.63 eV off, against 1.03 eV for predicting no change, but among the metal oxides alone it was hardly better than predicting no change. Barriers for electrons failed the same check (1.6 eV off, no better than no change), and oxynitrides, the interface's own dipole and the other properties are unchecked.", "properties": {"barrier for holes": {"bar": "missed, with an error in a change of 0.63 eV, where 0.5 was allowed and predicting no change gives 1.03", "least_change_taken_as_resolved": "0.65 eV"}}, "failed": {"barrier for electrons": "an error in a change of 1.63 eV, against a bar of 0.50 and 1.60 for predicting no change"}}, "known_limit": "Against 12 measured cases on GaN and SiC, ten of this method's conduction edges were within about 0.8 eV, as often high as low. MgO's was about 3 eV too low, and that of an oxide of Al and Ti 1.5 eV too high. So a change in the barrier for electrons between insulators was no better than predicting none. Where our DFT code holds a lanthanide's 4f shell in the core, it uses pslibrary's PAW files with an added f projector. That projector was set by agreement with VASP, so a repeat in VASP isn't wholly independent.", "caveats": ["The learned potential treated Nd as La. DFT has Nd with its 4f shell in the core, so the edges leave out any 4f levels.", "By our own rule, a cell is partly crystallised if its cations' strongest Bragg peak is over half a perfect crystal's. Glassy ones have 0.15 to 0.4 of it, and some lie between.", "The hybrid's gaps of these glasses can miss those of real films by about 2 eV either way. Silica's is 9.9 eV against a measured 8.9 (Afanas'ev and Stesmans, 2000), and MgO's barriers on GaN are 2.3 eV for holes and 0.1 for electrons, against a measured 1.2 and 2.8 (Supardan and colleagues, 2019)."], "against_photoemission": "This very pair wasn't compared. In the check's La₂O₃ on GaN, the barrier for holes is 0.97 eV below one group's measured value. This design may miss by another amount.", "quench_ps": 13.8, "partly_crystallised": false, "strongest_bragg_peak_of_the_cations": 0.498, "barriers_ev": {"electrons": 1.724, "holes": 0.22}, "r2scan_gap_at_one_k_point_ev": 2.02, "largest_force_left_ev_angstrom": 0.383, "structure_from_learned_potential": {"lattice_angstrom": [[9.567, 5.524, 0.0], [-9.567, 5.524, 0.0], [0.0, 0.0, 49.602]], "sites_fractional": [["Ga", 0.0021, 0.5019, 0.5538], ["Ga", 0.1647, 0.835, 0.5662], ["Ga", 0.0007, 0.0018, 0.567], ["Ga", 0.1724, 0.3372, 0.5575], ["Ga", 0.3236, 0.6609, 0.5675], ["Ga", 0.34, 0.1743, 0.5676], ["Ga", 0.5062, 0.5061, 0.5656], ["Ga", 0.6652, 0.8363, 0.5678], ["Ga", 0.5016, 0.0014, 0.5654], ["Ga", 0.6747, 0.3347, 0.5681], ["Ga", 0.8359, 0.6707, 0.5653], ["Ga", 0.8413, 0.1714, 0.5684], ["N", 0.1683, 0.6714, 0.5512], ["N", 0.3331, 0.0035, 0.5537], ["N", 0.1699, 0.1683, 0.5531], ["N", 0.3378, 0.5041, 0.5519], ["N", 0.4942, 0.8281, 0.5541], ["N", 0.5075, 0.3376, 0.5538], ["N", 0.6708, 0.6732, 0.5529], ["N", 0.8339, 0.0026, 0.5539], ["N", 0.6735, 0.1691, 0.5536], ["N", 0.834, 0.502, 0.5516], ["N", 0.0017, 0.8376, 0.5525], ["N", 0.0033, 0.3341, 0.5513], ["Ga", 0.171, 0.6714, 0.5117], ["Ga", 0.3337, 0.0009, 0.5139], ["Ga", 0.1671, 0.1637, 0.5128], ["Ga", 0.3366, 0.5031, 0.5123], ["Ga", 0.5002, 0.833, 0.5142], ["Ga", 0.5009, 0.3335, 0.5141], ["Ga", 0.6674, 0.6686, 0.5136], ["Ga", 0.8329, 0.9996, 0.5143], ["Ga", 0.6677, 0.1673, 0.5141], ["Ga", 0.8289, 0.5, 0.512], ["Ga", 0.0003, 0.8339, 0.5134], ["Ga", 0.9982, 0.3297, 0.5109], ["N", 0.0, 0.5, 0.5004], ["N", 0.1667, 0.8333, 0.5004], ["N", 0.0, 0.0, 0.5004], ["N", 0.1667, 0.3333, 0.5004], ["N", 0.3333, 0.6667, 0.5004], ["N", 0.3333, 0.1667, 0.5004], ["N", 0.5, 0.5, 0.5004], ["N", 0.6667, 0.8333, 0.5004], ["N", 0.5, 0.0, 0.5004], ["N", 0.6667, 0.3333, 0.5004], ["N", 0.8333, 0.6667, 0.5004], ["N", 0.8333, 0.1667, 0.5004], ["Ga", 0.0, 0.5, 0.4609], ["Ga", 0.1667, 0.8333, 0.4609], ["Ga", 0.0, 0.0, 0.4609], ["Ga", 0.1667, 0.3333, 0.4609], ["Ga", 0.3333, 0.6667, 0.4609], ["Ga", 0.3333, 0.1667, 0.4609], ["Ga", 0.5, 0.5, 0.4609], ["Ga", 0.6667, 0.8333, 0.4609], ["Ga", 0.5, 0.0, 0.4609], ["Ga", 0.6667, 0.3333, 0.4609], ["Ga", 0.8333, 0.6667, 0.4609], ["Ga", 0.8333, 0.1667, 0.4609], ["N", 0.1667, 0.6667, 0.448], ["N", 0.3333, 1.0, 0.448], ["N", 0.1667, 0.1667, 0.448], ["N", 0.3333, 0.5, 0.448], ["N", 0.5, 0.8333, 0.448], ["N", 0.5, 0.3333, 0.448], ["N", 0.6667, 0.6667, 0.448], ["N", 0.8333, 1.0, 0.448], ["N", 0.6667, 0.1667, 0.448], ["N", 0.8333, 0.5, 0.448], ["N", 0.0, 0.8333, 0.448], ["N", 1.0, 0.3333, 0.448], ["Ga", 0.1667, 0.6667, 0.4086], ["Ga", 0.3333, 1.0, 0.4086], ["Ga", 0.1667, 0.1667, 0.4086], ["Ga", 0.3333, 0.5, 0.4086], ["Ga", 0.5, 0.8333, 0.4086], ["Ga", 0.5, 0.3333, 0.4086], ["Ga", 0.6667, 0.6667, 0.4086], ["Ga", 0.8333, 1.0, 0.4086], ["Ga", 0.6667, 0.1667, 0.4086], ["Ga", 0.8333, 0.5, 0.4086], ["Ga", 0.0, 0.8333, 0.4086], ["Ga", 1.0, 0.3333, 0.4086], ["N", 0.0, 0.5, 0.3957], ["N", 0.1667, 0.8333, 0.3957], ["N", 0.0, 0.0, 0.3957], ["N", 0.1667, 0.3333, 0.3957], ["N", 0.3333, 0.6667, 0.3957], ["N", 0.3333, 0.1667, 0.3957], ["N", 0.5, 0.5, 0.3957], ["N", 0.6667, 0.8333, 0.3957], ["N", 0.5, 0.0, 0.3957], ["N", 0.6667, 0.3333, 0.3957], ["N", 0.8333, 0.6667, 0.3957], ["N", 0.8333, 0.1667, 0.3957], ["Ga", 0.0, 0.5, 0.3562], ["Ga", 0.1667, 0.8333, 0.3562], ["Ga", 0.0, 0.0, 0.3562], ["Ga", 0.1667, 0.3333, 0.3562], ["Ga", 0.3333, 0.6667, 0.3562], ["Ga", 0.3333, 0.1667, 0.3562], ["Ga", 0.5, 0.5, 0.3562], ["Ga", 0.6667, 0.8333, 0.3562], ["Ga", 0.5, 0.0, 0.3562], ["Ga", 0.6667, 0.3333, 0.3562], ["Ga", 0.8333, 0.6667, 0.3562], ["Ga", 0.8333, 0.1667, 0.3562], ["N", 0.1667, 0.6667, 0.3433], ["N", 0.3333, 1.0, 0.3433], ["N", 0.1667, 0.1667, 0.3433], ["N", 0.3333, 0.5, 0.3433], ["N", 0.5, 0.8333, 0.3433], ["N", 0.5, 0.3333, 0.3433], ["N", 0.6667, 0.6667, 0.3433], ["N", 0.8333, 1.0, 0.3433], ["N", 0.6667, 0.1667, 0.3433], ["N", 0.8333, 0.5, 0.3433], ["N", 0.0, 0.8333, 0.3433], ["N", 1.0, 0.3333, 0.3433], ["H", 0.3333, 1.0, 0.3227], ["H", 0.1667, 0.1667, 0.3227], ["H", 0.3333, 0.5, 0.3227], ["H", 0.5, 0.8333, 0.3227], ["H", 0.6667, 0.6667, 0.3227], ["H", 0.6667, 0.1667, 0.3227], ["H", 0.8333, 0.5, 0.3227], ["H", 0.0, 0.8333, 0.3227], ["H", 1.0, 0.3333, 0.3227], ["Ga", 0.996, 0.4923, 0.999], ["Ga", 0.1756, 0.837, 0.998], ["Ga", 0.0019, 0.997, 0.0097], ["Ga", 0.167, 0.3366, 0.9986], ["Ga", 0.3325, 0.6653, 0.9978], ["Ga", 0.3296, 0.1629, 0.0007], ["Ga", 0.4942, 0.4933, 0.9996], ["Ga", 0.6634, 0.8268, 0.0076], ["Ga", 0.5063, 0.0055, 0.9975], ["Ga", 0.6672, 0.3328, 0.9986], ["Ga", 0.8431, 0.6668, 0.0001], ["Ga", 0.8414, 0.1615, 0.9995], ["N", 0.1653, 0.664, 0.0114], ["N", 0.3396, 0.0006, 0.0127], ["N", 0.1649, 0.1691, 0.0138], ["N", 0.3327, 0.5007, 0.0127], ["N", 0.4997, 0.8345, 0.012], ["N", 0.4987, 0.3296, 0.0126], ["N", 0.6687, 0.6616, 0.0122], ["N", 0.8316, 0.9931, 0.0147], ["N", 0.6743, 0.1673, 0.0115], ["N", 0.8325, 0.4968, 0.013], ["N", 0.0075, 0.8331, 0.0138], ["N", 0.001, 0.3301, 0.0131], ["Ga", 0.1661, 0.6658, 0.0513], ["Ga", 0.3341, 0.9996, 0.052], ["Ga", 0.1696, 0.1705, 0.0536], ["Ga", 0.333, 0.5005, 0.052], ["Ga", 0.4968, 0.8336, 0.0526], ["Ga", 0.5007, 0.3329, 0.0521], ["Ga", 0.6668, 0.6634, 0.0529], ["Ga", 0.8325, 0.0013, 0.0547], ["Ga", 0.6673, 0.1671, 0.0515], ["Ga", 0.8332, 0.4982, 0.0522], ["Ga", 0.0014, 0.8303, 0.0536], ["Ga", 0.0007, 0.3338, 0.0522], ["N", 0.0, 0.5, 0.0653], ["N", 0.1667, 0.8333, 0.0653], ["N", 0.0, 0.0, 0.0653], ["N", 0.1667, 0.3333, 0.0653], ["N", 0.3333, 0.6667, 0.0653], ["N", 0.3333, 0.1667, 0.0653], ["N", 0.5, 0.5, 0.0653], ["N", 0.6667, 0.8333, 0.0653], ["N", 0.5, 0.0, 0.0653], ["N", 0.6667, 0.3333, 0.0653], ["N", 0.8333, 0.6667, 0.0653], ["N", 0.8333, 0.1667, 0.0653], ["Ga", 0.0, 0.5, 0.1047], ["Ga", 0.1667, 0.8333, 0.1047], ["Ga", 0.0, 0.0, 0.1047], ["Ga", 0.1667, 0.3333, 0.1047], ["Ga", 0.3333, 0.6667, 0.1047], ["Ga", 0.3333, 0.1667, 0.1047], ["Ga", 0.5, 0.5, 0.1047], ["Ga", 0.6667, 0.8333, 0.1047], ["Ga", 0.5, 0.0, 0.1047], ["Ga", 0.6667, 0.3333, 0.1047], ["Ga", 0.8333, 0.6667, 0.1047], ["Ga", 0.8333, 0.1667, 0.1047], ["N", 0.1667, 0.6667, 0.1176], ["N", 0.3333, 1.0, 0.1176], ["N", 0.1667, 0.1667, 0.1176], ["N", 0.3333, 0.5, 0.1176], ["N", 0.5, 0.8333, 0.1176], ["N", 0.5, 0.3333, 0.1176], ["N", 0.6667, 0.6667, 0.1176], ["N", 0.8333, 1.0, 0.1176], ["N", 0.6667, 0.1667, 0.1176], ["N", 0.8333, 0.5, 0.1176], ["N", 0.0, 0.8333, 0.1176], ["N", 1.0, 0.3333, 0.1176], ["Ga", 0.1667, 0.6667, 0.1571], ["Ga", 0.3333, 1.0, 0.1571], ["Ga", 0.1667, 0.1667, 0.1571], ["Ga", 0.3333, 0.5, 0.1571], ["Ga", 0.5, 0.8333, 0.1571], ["Ga", 0.5, 0.3333, 0.1571], ["Ga", 0.6667, 0.6667, 0.1571], ["Ga", 0.8333, 1.0, 0.1571], ["Ga", 0.6667, 0.1667, 0.1571], ["Ga", 0.8333, 0.5, 0.1571], ["Ga", 0.0, 0.8333, 0.1571], ["Ga", 1.0, 0.3333, 0.1571], ["N", 0.0, 0.5, 0.17], ["N", 0.1667, 0.8333, 0.17], ["N", 0.0, 0.0, 0.17], ["N", 0.1667, 0.3333, 0.17], ["N", 0.3333, 0.6667, 0.17], ["N", 0.3333, 0.1667, 0.17], ["N", 0.5, 0.5, 0.17], ["N", 0.6667, 0.8333, 0.17], ["N", 0.5, 0.0, 0.17], ["N", 0.6667, 0.3333, 0.17], ["N", 0.8333, 0.6667, 0.17], ["N", 0.8333, 0.1667, 0.17], ["Ga", 0.0, 0.5, 0.2094], ["Ga", 0.1667, 0.8333, 0.2094], ["Ga", 0.0, 0.0, 0.2094], ["Ga", 0.1667, 0.3333, 0.2094], ["Ga", 0.3333, 0.6667, 0.2094], ["Ga", 0.3333, 0.1667, 0.2094], ["Ga", 0.5, 0.5, 0.2094], ["Ga", 0.6667, 0.8333, 0.2094], ["Ga", 0.5, 0.0, 0.2094], ["Ga", 0.6667, 0.3333, 0.2094], ["Ga", 0.8333, 0.6667, 0.2094], ["Ga", 0.8333, 0.1667, 0.2094], ["N", 0.1667, 0.6667, 0.2223], ["N", 0.3333, 1.0, 0.2223], ["N", 0.1667, 0.1667, 0.2223], ["N", 0.3333, 0.5, 0.2223], ["N", 0.5, 0.8333, 0.2223], ["N", 0.5, 0.3333, 0.2223], ["N", 0.6667, 0.6667, 0.2223], ["N", 0.8333, 1.0, 0.2223], ["N", 0.6667, 0.1667, 0.2223], ["N", 0.8333, 0.5, 0.2223], ["N", 0.0, 0.8333, 0.2223], ["N", 1.0, 0.3333, 0.2223], ["H", 0.3333, 1.0, 0.2429], ["H", 0.1667, 0.1667, 0.2429], ["H", 0.3333, 0.5, 0.2429], ["H", 0.5, 0.8333, 0.2429], ["H", 0.6667, 0.6667, 0.2429], ["H", 0.6667, 0.1667, 0.2429], ["H", 0.8333, 0.5, 0.2429], ["H", 0.0, 0.8333, 0.2429], ["H", 1.0, 0.3333, 0.2429], ["La", 0.8232, 0.4767, 0.755], ["Nd", 0.8315, 0.8228, 0.6292], ["O", 0.9292, 0.9083, 0.7951], ["Nd", 0.7508, 0.9566, 0.8105], ["O", 0.9647, 0.8676, 0.8497], ["La", 0.1994, 0.9852, 0.6979], ["O", 0.9453, 0.0063, 0.9031], ["O", 0.1659, 0.3312, 0.9614], ["O", 0.2378, 0.0365, 0.7792], ["La", 0.8055, 0.6759, 0.698], ["O", 0.2905, 0.6143, 0.6915], ["O", 0.0608, 0.7189, 0.787], ["Nd", 0.0665, 0.6611, 0.9373], ["O", 0.2634, 0.0868, 0.8549], ["O", 0.6824, 0.8129, 0.7107], ["O", 0.3456, 0.1899, 0.6048], ["O", 0.2974, 0.8134, 0.848], ["O", 0.771, 0.4557, 0.707], ["O", 0.4648, 0.8221, 0.7587], ["O", 0.2218, 0.5663, 0.8122], ["O", 0.6912, 0.1038, 0.7099], ["La", 0.1013, 0.1882, 0.6357], ["O", 0.9851, 0.5884, 0.6574], ["O", 0.6996, 0.9351, 0.8574], ["La", 0.1327, 0.0954, 0.8176], ["O", 0.6046, 0.2382, 0.8567], ["Nd", 0.8787, 0.6769, 0.8195], ["O", 0.5967, 0.3678, 0.9068], ["O", 0.0065, 0.6262, 0.8539], ["O", 0.5054, 0.5265, 0.6019], ["La", 0.8854, 0.0789, 0.7016], ["La", 0.4423, 0.1656, 0.9347], ["La", 0.5722, 0.2285, 0.6988], ["O", 0.8501, 0.662, 0.602], ["La", 0.5992, 0.2517, 0.8106], ["O", 0.8757, 0.6809, 0.9642], ["La", 0.0156, 0.3419, 0.7886], ["O", 0.259, 0.6015, 0.6022], ["O", 0.7011, 0.5751, 0.8543], ["La", 0.0502, 0.5329, 0.6988], ["O", 0.6784, 0.6235, 0.6566], ["La", 0.5984, 0.0561, 0.7552], ["O", 0.4353, 0.3175, 0.8134], ["La", 0.7587, 0.776, 0.8815], ["O", 0.2796, 0.254, 0.9131], ["O", 0.8884, 0.6621, 0.9056], ["La", 0.4174, 0.3095, 0.8711], ["O", 0.9743, 0.4631, 0.9621], ["La", 0.4807, 0.838, 0.6986], ["O", 0.6092, 0.707, 0.8012], ["La", 0.3187, 0.9959, 0.6274], ["O", 0.5036, 0.0096, 0.6021], ["La", 0.473, 0.8522, 0.928], ["O", 0.6778, 0.0726, 0.9048], ["O", 0.8091, 0.1255, 0.7751], ["O", 0.2814, 0.1392, 0.9651], ["O", 0.5737, 0.6827, 0.9147], ["La", 0.0266, 0.8664, 0.7579], ["La", 0.328, 0.493, 0.9316], ["Nd", 0.5924, 0.6977, 0.7537], ["La", 0.085, 0.1149, 0.9416], ["O", 0.7163, 0.3611, 0.6042], ["O", 0.423, 0.4826, 0.743], ["La", 0.1825, 0.5681, 0.8627], ["La", 0.304, 0.4075, 0.6966], ["O", 0.5865, 0.2669, 0.7587], ["Nd", 0.9877, 0.5658, 0.6157], ["O", 0.8871, 0.2046, 0.6043], ["O", 0.4857, 0.4906, 0.9629], ["O", 0.8713, 0.0315, 0.655], ["Nd", 0.5183, 0.0023, 0.864], ["O", 0.9597, 0.168, 0.8293], ["O", 0.3718, 0.9757, 0.903], ["O", 0.0427, 0.7409, 0.7119], ["O", 0.5276, 0.0248, 0.9603], ["O", 0.0239, 0.9981, 0.7198], ["O", 0.5333, 0.1809, 0.6537], ["O", 0.5404, 0.0108, 0.8103], ["Nd", 0.6845, 0.0768, 0.6312], ["O", 0.658, 0.3321, 0.9611], ["Nd", 0.7995, 0.249, 0.9385], ["O", 0.349, 0.4082, 0.6517], ["La", 0.2915, 0.7943, 0.799], ["O", 0.6625, 0.8439, 0.6055], ["O", 0.0001, 0.4352, 0.7452], ["La", 0.1413, 0.869, 0.8741], ["O", 0.3252, 0.454, 0.8583], ["O", 0.7917, 0.6677, 0.7475], ["O", 0.1893, 0.8472, 0.9615], ["O", 0.8208, 0.4309, 0.8021], ["La", 0.3618, 0.2605, 0.7596], ["La", 0.3984, 0.5048, 0.8139], ["O", 0.5067, 0.8677, 0.6536], ["Nd", 0.4351, 0.6451, 0.6318], ["O", 0.0122, 0.0092, 0.6037], ["La", 0.5587, 0.3961, 0.6307], ["O", 0.9444, 0.362, 0.8948], ["O", 0.1545, 0.8044, 0.6028], ["O", 0.3474, 0.6756, 0.961], ["O", 0.0703, 0.2945, 0.6857], ["O", 0.405, 0.9913, 0.7119], ["O", 0.196, 0.296, 0.7881], ["La", 0.799, 0.4543, 0.8767], ["O", 0.1612, 0.0361, 0.6553], ["Nd", 0.6848, 0.557, 0.9382], ["Nd", 0.8941, 0.141, 0.8767], ["O", 0.871, 0.1282, 0.964], ["O", 0.3561, 0.2262, 0.7113], ["O", 0.2533, 0.6547, 0.9064]]}, "structure_after_r2scan": {"lattice_angstrom": [[9.567, 5.524, 0.0], [-9.567, 5.524, 0.0], [0.0, 0.0, 49.602]], "sites_fractional": [["Ga", 0.0024, 0.5024, 0.5556], ["Ga", 0.1632, 0.8343, 0.5668], ["Ga", 0.9979, 0.0018, 0.567], ["Ga", 0.1719, 0.3386, 0.5593], ["Ga", 0.3223, 0.6601, 0.5678], ["Ga", 0.3386, 0.1732, 0.568], ["Ga", 0.504, 0.505, 0.5652], ["Ga", 0.6625, 0.8352, 0.568], ["Ga", 0.4971, 0.0, 0.566], ["Ga", 0.674, 0.3362, 0.5681], ["Ga", 0.8343, 0.672, 0.5656], ["Ga", 0.8368, 0.1685, 0.5696], ["N", 0.1676, 0.6716, 0.5513], ["N", 0.3302, 0.0026, 0.5534], ["N", 0.1689, 0.1693, 0.5534], ["N", 0.3365, 0.5039, 0.5516], ["N", 0.4926, 0.8283, 0.5541], ["N", 0.5062, 0.3367, 0.5536], ["N", 0.6691, 0.673, 0.5527], ["N", 0.8307, 0.0023, 0.5537], ["N", 0.6707, 0.1684, 0.5541], ["N", 0.835, 0.5038, 0.5519], ["N", 0.0008, 0.838, 0.5526], ["N", 0.0008, 0.3328, 0.5522], ["Ga", 0.1705, 0.6711, 0.5123], ["Ga", 0.3331, 0.0006, 0.5142], ["Ga", 0.1672, 0.1644, 0.5134], ["Ga", 0.3358, 0.5026, 0.5126], ["Ga", 0.4997, 0.8328, 0.5145], ["Ga", 0.5008, 0.3333, 0.5143], ["Ga", 0.6673, 0.6687, 0.5138], ["Ga", 0.8322, 0.9997, 0.5146], ["Ga", 0.6674, 0.167, 0.5146], ["Ga", 0.8297, 0.5003, 0.5125], ["Ga", 0.0003, 0.834, 0.5138], ["Ga", 0.9982, 0.3298, 0.5119], ["N", 0.0, 0.5, 0.5004], ["N", 0.1667, 0.8333, 0.5004], ["N", 0.0, 0.0, 0.5004], ["N", 0.1667, 0.3333, 0.5004], ["N", 0.3333, 0.6667, 0.5004], ["N", 0.3333, 0.1667, 0.5004], ["N", 0.5, 0.5, 0.5004], ["N", 0.6667, 0.8333, 0.5004], ["N", 0.5, 0.0, 0.5004], ["N", 0.6667, 0.3333, 0.5004], ["N", 0.8333, 0.6667, 0.5004], ["N", 0.8333, 0.1667, 0.5004], ["Ga", 0.0, 0.5, 0.4609], ["Ga", 0.1667, 0.8333, 0.4609], ["Ga", 0.0, 0.0, 0.4609], ["Ga", 0.1667, 0.3333, 0.4609], ["Ga", 0.3333, 0.6667, 0.4609], ["Ga", 0.3333, 0.1667, 0.4609], ["Ga", 0.5, 0.5, 0.4609], ["Ga", 0.6667, 0.8333, 0.4609], ["Ga", 0.5, 0.0, 0.4609], ["Ga", 0.6667, 0.3333, 0.4609], ["Ga", 0.8333, 0.6667, 0.4609], ["Ga", 0.8333, 0.1667, 0.4609], ["N", 0.1667, 0.6667, 0.448], ["N", 0.3333, 1.0, 0.448], ["N", 0.1667, 0.1667, 0.448], ["N", 0.3333, 0.5, 0.448], ["N", 0.5, 0.8333, 0.448], ["N", 0.5, 0.3333, 0.448], ["N", 0.6667, 0.6667, 0.448], ["N", 0.8333, 1.0, 0.448], ["N", 0.6667, 0.1667, 0.448], ["N", 0.8333, 0.5, 0.448], ["N", 0.0, 0.8333, 0.448], ["N", 1.0, 0.3333, 0.448], ["Ga", 0.1667, 0.6667, 0.4086], ["Ga", 0.3333, 1.0, 0.4086], ["Ga", 0.1667, 0.1667, 0.4086], ["Ga", 0.3333, 0.5, 0.4086], ["Ga", 0.5, 0.8333, 0.4086], ["Ga", 0.5, 0.3333, 0.4086], ["Ga", 0.6667, 0.6667, 0.4086], ["Ga", 0.8333, 1.0, 0.4086], ["Ga", 0.6667, 0.1667, 0.4086], ["Ga", 0.8333, 0.5, 0.4086], ["Ga", 0.0, 0.8333, 0.4086], ["Ga", 1.0, 0.3333, 0.4086], ["N", 0.0, 0.5, 0.3957], ["N", 0.1667, 0.8333, 0.3957], ["N", 0.0, 0.0, 0.3957], ["N", 0.1667, 0.3333, 0.3957], ["N", 0.3333, 0.6667, 0.3957], ["N", 0.3333, 0.1667, 0.3957], ["N", 0.5, 0.5, 0.3957], ["N", 0.6667, 0.8333, 0.3957], ["N", 0.5, 0.0, 0.3957], ["N", 0.6667, 0.3333, 0.3957], ["N", 0.8333, 0.6667, 0.3957], ["N", 0.8333, 0.1667, 0.3957], ["Ga", 0.0, 0.5, 0.3562], ["Ga", 0.1667, 0.8333, 0.3562], ["Ga", 0.0, 0.0, 0.3562], ["Ga", 0.1667, 0.3333, 0.3562], ["Ga", 0.3333, 0.6667, 0.3562], ["Ga", 0.3333, 0.1667, 0.3562], ["Ga", 0.5, 0.5, 0.3562], ["Ga", 0.6667, 0.8333, 0.3562], ["Ga", 0.5, 0.0, 0.3562], ["Ga", 0.6667, 0.3333, 0.3562], ["Ga", 0.8333, 0.6667, 0.3562], ["Ga", 0.8333, 0.1667, 0.3562], ["N", 0.1667, 0.6667, 0.3433], ["N", 0.3333, 1.0, 0.3433], ["N", 0.1667, 0.1667, 0.3433], ["N", 0.3333, 0.5, 0.3433], ["N", 0.5, 0.8333, 0.3433], ["N", 0.5, 0.3333, 0.3433], ["N", 0.6667, 0.6667, 0.3433], ["N", 0.8333, 1.0, 0.3433], ["N", 0.6667, 0.1667, 0.3433], ["N", 0.8333, 0.5, 0.3433], ["N", 0.0, 0.8333, 0.3433], ["N", 1.0, 0.3333, 0.3433], ["H", 0.3333, 1.0, 0.3227], ["H", 0.1667, 0.1667, 0.3227], ["H", 0.3333, 0.5, 0.3227], ["H", 0.5, 0.8333, 0.3227], ["H", 0.6667, 0.6667, 0.3227], ["H", 0.6667, 0.1667, 0.3227], ["H", 0.8333, 0.5, 0.3227], ["H", 0.0, 0.8333, 0.3227], ["H", 1.0, 0.3333, 0.3227], ["Ga", 0.9914, 0.4898, 0.9986], ["Ga", 0.1749, 0.8324, 0.9963], ["Ga", 0.0036, 0.9977, 0.008], ["Ga", 0.1642, 0.3368, 0.9988], ["Ga", 0.3322, 0.6646, 0.9985], ["Ga", 0.3196, 0.1579, 0.0001], ["Ga", 0.4887, 0.4889, 0.9989], ["Ga", 0.6617, 0.828, 0.0064], ["Ga", 0.5037, 0.0089, 0.9982], ["Ga", 0.6634, 0.3339, 0.9981], ["Ga", 0.8398, 0.667, 0.9995], ["Ga", 0.8389, 0.1627, 0.9991], ["N", 0.1627, 0.6605, 0.0115], ["N", 0.3337, 0.9978, 0.0126], ["N", 0.1624, 0.1707, 0.0146], ["N", 0.3313, 0.4996, 0.0131], ["N", 0.4993, 0.8374, 0.0125], ["N", 0.4924, 0.3246, 0.0124], ["N", 0.6642, 0.6606, 0.0117], ["N", 0.8321, 0.9932, 0.0141], ["N", 0.6733, 0.1699, 0.0118], ["N", 0.8292, 0.4976, 0.013], ["N", 0.0077, 0.8327, 0.013], ["N", 0.9979, 0.3296, 0.0133], ["Ga", 0.1655, 0.6653, 0.051], ["Ga", 0.333, 0.9991, 0.0516], ["Ga", 0.1688, 0.1703, 0.0535], ["Ga", 0.3328, 0.5001, 0.0519], ["Ga", 0.4972, 0.8341, 0.0524], ["Ga", 0.4995, 0.3319, 0.0516], ["Ga", 0.6661, 0.6634, 0.0523], ["Ga", 0.8329, 0.0011, 0.0539], ["Ga", 0.6675, 0.1678, 0.0513], ["Ga", 0.8328, 0.4983, 0.0518], ["Ga", 0.0019, 0.8308, 0.0527], ["Ga", 0.0003, 0.3338, 0.052], ["N", 0.0, 0.5, 0.0653], ["N", 0.1667, 0.8333, 0.0653], ["N", 0.0, 0.0, 0.0653], ["N", 0.1667, 0.3333, 0.0653], ["N", 0.3333, 0.6667, 0.0653], ["N", 0.3333, 0.1667, 0.0653], ["N", 0.5, 0.5, 0.0653], ["N", 0.6667, 0.8333, 0.0653], ["N", 0.5, 0.0, 0.0653], ["N", 0.6667, 0.3333, 0.0653], ["N", 0.8333, 0.6667, 0.0653], ["N", 0.8333, 0.1667, 0.0653], ["Ga", 0.0, 0.5, 0.1047], ["Ga", 0.1667, 0.8333, 0.1047], ["Ga", 0.0, 0.0, 0.1047], ["Ga", 0.1667, 0.3333, 0.1047], ["Ga", 0.3333, 0.6667, 0.1047], ["Ga", 0.3333, 0.1667, 0.1047], ["Ga", 0.5, 0.5, 0.1047], ["Ga", 0.6667, 0.8333, 0.1047], ["Ga", 0.5, 0.0, 0.1047], ["Ga", 0.6667, 0.3333, 0.1047], ["Ga", 0.8333, 0.6667, 0.1047], ["Ga", 0.8333, 0.1667, 0.1047], ["N", 0.1667, 0.6667, 0.1176], ["N", 0.3333, 1.0, 0.1176], ["N", 0.1667, 0.1667, 0.1176], ["N", 0.3333, 0.5, 0.1176], ["N", 0.5, 0.8333, 0.1176], ["N", 0.5, 0.3333, 0.1176], ["N", 0.6667, 0.6667, 0.1176], ["N", 0.8333, 1.0, 0.1176], ["N", 0.6667, 0.1667, 0.1176], ["N", 0.8333, 0.5, 0.1176], ["N", 0.0, 0.8333, 0.1176], ["N", 1.0, 0.3333, 0.1176], ["Ga", 0.1667, 0.6667, 0.1571], ["Ga", 0.3333, 1.0, 0.1571], ["Ga", 0.1667, 0.1667, 0.1571], ["Ga", 0.3333, 0.5, 0.1571], ["Ga", 0.5, 0.8333, 0.1571], ["Ga", 0.5, 0.3333, 0.1571], ["Ga", 0.6667, 0.6667, 0.1571], ["Ga", 0.8333, 1.0, 0.1571], ["Ga", 0.6667, 0.1667, 0.1571], ["Ga", 0.8333, 0.5, 0.1571], ["Ga", 0.0, 0.8333, 0.1571], ["Ga", 1.0, 0.3333, 0.1571], ["N", 0.0, 0.5, 0.17], ["N", 0.1667, 0.8333, 0.17], ["N", 0.0, 0.0, 0.17], ["N", 0.1667, 0.3333, 0.17], ["N", 0.3333, 0.6667, 0.17], ["N", 0.3333, 0.1667, 0.17], ["N", 0.5, 0.5, 0.17], ["N", 0.6667, 0.8333, 0.17], ["N", 0.5, 0.0, 0.17], ["N", 0.6667, 0.3333, 0.17], ["N", 0.8333, 0.6667, 0.17], ["N", 0.8333, 0.1667, 0.17], ["Ga", 0.0, 0.5, 0.2094], ["Ga", 0.1667, 0.8333, 0.2094], ["Ga", 0.0, 0.0, 0.2094], ["Ga", 0.1667, 0.3333, 0.2094], ["Ga", 0.3333, 0.6667, 0.2094], ["Ga", 0.3333, 0.1667, 0.2094], ["Ga", 0.5, 0.5, 0.2094], ["Ga", 0.6667, 0.8333, 0.2094], ["Ga", 0.5, 0.0, 0.2094], ["Ga", 0.6667, 0.3333, 0.2094], ["Ga", 0.8333, 0.6667, 0.2094], ["Ga", 0.8333, 0.1667, 0.2094], ["N", 0.1667, 0.6667, 0.2223], ["N", 0.3333, 1.0, 0.2223], ["N", 0.1667, 0.1667, 0.2223], ["N", 0.3333, 0.5, 0.2223], ["N", 0.5, 0.8333, 0.2223], ["N", 0.5, 0.3333, 0.2223], ["N", 0.6667, 0.6667, 0.2223], ["N", 0.8333, 1.0, 0.2223], ["N", 0.6667, 0.1667, 0.2223], ["N", 0.8333, 0.5, 0.2223], ["N", 0.0, 0.8333, 0.2223], ["N", 1.0, 0.3333, 0.2223], ["H", 0.3333, 1.0, 0.2429], ["H", 0.1667, 0.1667, 0.2429], ["H", 0.3333, 0.5, 0.2429], ["H", 0.5, 0.8333, 0.2429], ["H", 0.6667, 0.6667, 0.2429], ["H", 0.6667, 0.1667, 0.2429], ["H", 0.8333, 0.5, 0.2429], ["H", 0.0, 0.8333, 0.2429], ["H", 1.0, 0.3333, 0.2429], ["La", 0.7605, 0.4608, 0.7549], ["Nd", 0.8257, 0.8274, 0.6295], ["O", 0.8723, 0.8874, 0.798], ["Nd", 0.7044, 0.9482, 0.8123], ["O", 0.9306, 0.8582, 0.8511], ["La", 0.1395, 0.9768, 0.6975], ["O", 0.9161, 0.0145, 0.9026], ["O", 0.1576, 0.3351, 0.9622], ["O", 0.1853, 0.0314, 0.7805], ["La", 0.7486, 0.6664, 0.6988], ["O", 0.24, 0.6016, 0.694], ["O", 0.0272, 0.7183, 0.7883], ["Nd", 0.0276, 0.6389, 0.9365], ["O", 0.2228, 0.0805, 0.8557], ["O", 0.6404, 0.8063, 0.7118], ["O", 0.3468, 0.1882, 0.6048], ["O", 0.2652, 0.8051, 0.8507], ["O", 0.71, 0.4457, 0.7063], ["O", 0.4179, 0.8185, 0.7527], ["O", 0.1739, 0.5545, 0.8139], ["O", 0.6412, 0.0918, 0.7112], ["La", 0.064, 0.1865, 0.637], ["O", 0.9488, 0.5812, 0.6581], ["O", 0.6532, 0.9277, 0.8584], ["La", 0.0846, 0.0845, 0.8196], ["O", 0.5642, 0.2283, 0.8567], ["Nd", 0.8509, 0.667, 0.8209], ["O", 0.5707, 0.3696, 0.9071], ["O", 0.9694, 0.6112, 0.8536], ["O", 0.4995, 0.5195, 0.6012], ["La", 0.84, 0.0702, 0.7023], ["La", 0.4178, 0.1802, 0.935], ["La", 0.5234, 0.212, 0.698], ["O", 0.844, 0.6679, 0.6023], ["La", 0.544, 0.2381, 0.8108], ["O", 0.8674, 0.6866, 0.9636], ["La", 0.9703, 0.3363, 0.7899], ["O", 0.2537, 0.5914, 0.6015], ["O", 0.6658, 0.57, 0.8539], ["La", 0.0076, 0.5389, 0.7012], ["O", 0.65, 0.6301, 0.6542], ["La", 0.5628, 0.0489, 0.7571], ["O", 0.3836, 0.3068, 0.8164], ["La", 0.723, 0.768, 0.8805], ["O", 0.261, 0.2574, 0.9142], ["O", 0.8644, 0.6531, 0.9058], ["La", 0.3827, 0.3051, 0.8704], ["O", 0.9527, 0.4519, 0.9626], ["La", 0.4344, 0.8264, 0.6983], ["O", 0.5349, 0.716, 0.7996], ["La", 0.3043, 0.9943, 0.6296], ["O", 0.4861, 0.0012, 0.6022], ["La", 0.4137, 0.8552, 0.9314], ["O", 0.6308, 0.0657, 0.9053], ["O", 0.7666, 0.1165, 0.7779], ["O", 0.2397, 0.1088, 0.9662], ["O", 0.5587, 0.6584, 0.9152], ["La", 0.9723, 0.856, 0.76], ["La", 0.3222, 0.4971, 0.9315], ["Nd", 0.541, 0.6902, 0.7537], ["La", 0.0587, 0.1208, 0.9399], ["O", 0.7197, 0.3729, 0.6037], ["O", 0.3808, 0.4745, 0.7427], ["La", 0.151, 0.5642, 0.864], ["La", 0.2648, 0.4016, 0.6963], ["O", 0.5299, 0.2481, 0.7587], ["Nd", 0.9709, 0.5677, 0.6165], ["O", 0.8724, 0.1971, 0.6059], ["O", 0.4687, 0.4644, 0.9627], ["O", 0.8337, 0.016, 0.6555], ["Nd", 0.479, 0.9965, 0.8653], ["O", 0.9141, 0.1621, 0.8316], ["O", 0.3322, 0.9835, 0.9041], ["O", 0.9841, 0.7341, 0.713], ["O", 0.5187, 0.0398, 0.9616], ["O", 0.9823, 0.0076, 0.7241], ["O", 0.5296, 0.1775, 0.6517], ["O", 0.4926, 0.9981, 0.81], ["Nd", 0.6583, 0.057, 0.6322], ["O", 0.6485, 0.3373, 0.961], ["Nd", 0.7622, 0.2318, 0.939], ["O", 0.3279, 0.4104, 0.6518], ["La", 0.2539, 0.7857, 0.8005], ["O", 0.6544, 0.8397, 0.6054], ["O", 0.9426, 0.4239, 0.7453], ["La", 0.1065, 0.8648, 0.8756], ["O", 0.2939, 0.4565, 0.8596], ["O", 0.7362, 0.657, 0.7495], ["O", 0.1978, 0.8176, 0.9602], ["O", 0.7628, 0.4257, 0.8021], ["La", 0.3048, 0.2469, 0.7592], ["La", 0.3521, 0.4973, 0.8141], ["O", 0.4845, 0.8515, 0.6529], ["Nd", 0.433, 0.6374, 0.6316], ["O", 0.9964, 0.01, 0.6032], ["La", 0.5544, 0.3952, 0.6304], ["O", 0.8958, 0.3459, 0.8984], ["O", 0.1484, 0.8014, 0.6032], ["O", 0.3691, 0.6773, 0.9628], ["O", 0.0358, 0.2696, 0.6826], ["O", 0.3425, 0.9721, 0.6991], ["O", 0.1487, 0.2902, 0.7885], ["La", 0.7618, 0.443, 0.8761], ["O", 0.1141, 0.0135, 0.6534], ["Nd", 0.6703, 0.5553, 0.9379], ["Nd", 0.8423, 0.1314, 0.8773], ["O", 0.8549, 0.1252, 0.9636], ["O", 0.3103, 0.2144, 0.7107], ["O", 0.2148, 0.648, 0.9097]]}, "definitions": "The barrier for holes is the channel's valence edge less the insulator's, and that for electrons is the insulator's conduction edge less the channel's. By our own rule, the glass's valence edge passes over one filled level for every 20 anions, which in oxides usually puts it 0.2 to 0.7 eV under the highest, and with nitrogen can put it further. Its conduction edge passes over up to as many empty levels that are spread over fewer than ten atoms.", "run_times": ["r²SCAN and HSE06 on the channel's crystal in our DFT code (4 atoms): 11 s on 16 vCPUs (Intel Xeon).", "melt, quench and vibrations of the glass with PET-MAD, 6 runs (90 atoms): 1,825 to 2,388 s each on 4 vCPUs (AMD EPYC).", "r²SCAN relaxation of the glass in our DFT code, 6 runs (90 atoms): 134 to 750 s each on 16 vCPUs (AMD EPYC, Intel Xeon).", "levels of the glass in our DFT code, once with HSE06 and twice with dielectric-dependent PBE0, 6 runs (90 atoms): 271 to 945 s each on 16 vCPUs (AMD EPYC, Intel Xeon).", "melt and quench of the insulator on the channel with PET-MAD, 10 runs (277 atoms): 642 to 1,619 s each on 16 vCPUs (AMD EPYC, Intel Xeon).", "r²SCAN relaxation of the stack in our DFT code, 10 runs (367 atoms): 514 to 1,457 s each on 16 vCPUs (Intel Xeon)."]}